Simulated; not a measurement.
{"title": "an adsorbed NbCl₄ taking Cl from the terrace, and leaving as NbCl₅, on Nb(110) with 1 Cl on the cell's terrace", "sort": "a metal adatom's uptake of a ligand, and its desorption", "process": "chemical etching, by neutral molecules or atoms in a vacuum, with no ions, light or solvent", "equation": "*NbCl₄ + *Cl → NbCl₅(g)", "notation": "A star marks an atom or group that is bound to the metal, and (g) one molecule in the gas. The adatom is written with every ligand that touches it, whether or not that also touches the terrace.", "surface": "Nb(110), with one Nb adatom as *NbCl₄, and 1 further Cl on the terrace in each cell (0.8 per nm²). A learned potential relaxed 240 arrangements, and DFT 3 of the lowest that have just those ligands on the adatom, a further Cl near it and a whole terrace. The lowest that kept those ligands and the terrace in DFT began the search for paths. But the energies count from a form that r²SCAN+rVV10 puts about 0.18 eV lower. It came from a later check, which compared the minima that DFT had already met with any new ones that a learned potential proposed and DFT relaxed, with the further Cl at any distance. Another may be lower still.", "series": [{"series": "A metal's adatom takes a ligand from the terrace and desorbs (the element that it takes: Cl; the atoms of that element that it already has: 4; its other ligands, which are O atoms: 0; the atoms of that element on the cell's terrace: 1)", "what_changes": "the metal and its face", "here": "Nb on Nb(110)"}, {"series": "A metal's adatom takes a ligand from the terrace and desorbs (the metal and its face: Nb on Nb(110); the atoms of that element that it already has: 4; its other ligands, which are O atoms: 0; the atoms of that element on the cell's terrace: 1)", "what_changes": "the element that it takes", "here": "Cl"}, {"series": "A metal's adatom takes a ligand from the terrace and desorbs (the metal and its face: Nb on Nb(110); the element that it takes: Cl; its other ligands, which are O atoms: 0; the atoms of that element on the cell's terrace: 1)", "what_changes": "the atoms of that element that it already has", "here": 4}, {"series": "A metal's adatom takes a ligand from the terrace and desorbs (the metal and its face: Nb on Nb(110); the element that it takes: Cl; the atoms of that element that it already has: 4; its other ligands, which are O atoms: 0)", "what_changes": "the atoms of that element on the cell's terrace", "here": 1}], "method": {"slab": "The slab was cut from the bulk crystal, with 4 atomic layers. The lowest 2 are held at the bulk's places. For this record DFT relaxed all but the 32 held atoms of the slab's 70 (Nb₆₅Cl₅), in a periodic cell of 11.41 by 11.41 Å at 109° (1.23 nm²) that is 22.5 Å high.", "dft": "Plane-wave PAW DFT, with a cutoff of 510 eV (around which the plane waves fade out), a 3×3 mesh of k-points centred on Γ, Gaussian smearing of 0.2 eV and a dipole correction. Each gas is one molecule in a box, at the same cutoff. Structures were converged on r²SCAN+rVV10's own forces, to 0.03 eV/Å unless a doubt says otherwise, by our optimiser, in which a learned potential only chooses the next point. Each energy is then a single point with a search for lower electronic states, magnetic ones included. The values in rev-vdW-DF2 and RPBE are such single points on r²SCAN+rVV10's structures, and not those methods' own minima or saddles. RPBE has no dispersion term, so can put a state that dispersion binds, as it does a large adsorbed molecule, far too high.", "search": "Paths were searched with the potential PET-MAD (PET-MAD-S 1.6, learned from r²SCAN without spin), with D3(BJ) added. From 2 choices of reacting atoms it relaxed 240 poses with the bonds half made, tried to climb from 0 of them to saddles, and drove the bonds from 78 other starts, and found 0 paths. The choices were of these sorts: with Cl pulled along the terrace; with Cl pulled off the terrace. A path, or another reaction altogether, may exist. Beside those counts, a second search from 20 new starts, with another learned potential, offered DFT no further path.", "zero_point_terms": "They are harmonic, from the vibrations of 9 atoms at and around the reacting bonds, with all the others held.", "warnings": "The optimiser's points go through the program's interface for dynamics, which can warn of a trajectory's energy whenever the search jumps to an unrelated structure. A real change of electronic state at a given structure shows against its single point, and is then listed as a doubt."}, "known_errors": ["This sort of step hasn't been checked against measurements. In a related check of 14 measured bonds of H, O, Cl and I atoms to metals, r²SCAN+rVV10 overbound by a mean 12% (28% in the four with a halogen), where RPBE erred by 5%.", "In 25 such steps whose site and path were searched again, from other seeds and harder, the barrier moved by a mean 0.09 eV (16%). It fell by 0.1 to 0.2 eV in four, and rose by 0.1 to 0.5 eV in six. ", "Energies are electronic ones, extrapolated to no smearing, with no zero-point, thermal or entropy terms and no spin–orbit coupling. They hold for this slab and coverage, and the slab's size wasn't varied for this case.", "The adatom stands for one that a step edge, an ion or earlier etching has supplied, and the cost of making it isn't included. Real metals often etch through a thicker reacted layer, or as dimers and trimers, which weren't calculated."], "doubts": ["Some of these results are doubtful; see the notes after them."], "reacting_bonds": {"mechanism_searched": "The adatom binds one more Cl, which may also stay bound to the terrace. The path ends at the adsorbed NbCl₅, if that has a minimum, and the desorption is then given only as an energy.", "bonds_to_form": ["Nb65–Cl70"], "bonds_free_to_break_or_stay": ["Nb53–Cl70", "Nb56–Cl70"]}, "outcome": "No path for this step was found, so the barrier is unknown. The search ended thus: “The search with the potential found no path.” The product is the lowest that a separate search with the potential found, relaxed by DFT.", "values": [{"quantity": "barrier", "definition": "No path was found.", "eV": null}, {"quantity": "reaction energy", "definition": "The energy of the products apart less that of the surface before the step. It's negative where the step releases energy.", "eV": {"r²SCAN+rVV10": 7.84, "rev-vdW-DF2": 6.84, "RPBE": 4.47}, "agreement": "The slab's 2 methods with dispersion agree on the sign, and span 1.00 eV, or 13% of r²SCAN+rVV10's value. RPBE, without dispersion, has the same sign as r²SCAN+rVV10.", "zero_point_term_to_add_eV": {"r²SCAN+rVV10": -0.03}}, {"quantity": "reaction energy to the lowest adsorbed product found", "definition": "The energy of the lowest adsorbed product of a separate search, to which no path was calculated, less that of the surface before the step. In it the adatom is on 4 terrace atoms, and has Cl at 2.39 Å (clear of the terrace), Cl at 2.58 Å (on 3 terrace atoms), Cl at 2.58 Å (on 3 terrace atoms), Cl at 2.58 Å (on 3 terrace atoms) and Cl at 2.58 Å (on 3 terrace atoms).", "eV": {"r²SCAN+rVV10": 0.93, "rev-vdW-DF2": 0.8, "RPBE": 0.59}, "agreement": "The slab's 2 methods with dispersion agree on the sign, and span 0.13 eV, or 14% of r²SCAN+rVV10's value. RPBE, without dispersion, has the same sign as r²SCAN+rVV10."}, {"quantity": "desorption energy from the lowest adsorbed product found", "definition": "The energy of the products apart less that of this adsorbed product. No barrier to it was searched for.", "eV": {"r²SCAN+rVV10": 6.92, "rev-vdW-DF2": 6.04, "RPBE": 3.88}, "agreement": "The slab's 2 methods with dispersion agree on the sign, and span 0.88 eV, or 13% of r²SCAN+rVV10's value. RPBE, without dispersion, has the same sign as r²SCAN+rVV10."}], "states": {"about": "All of these are r²SCAN+rVV10's, unless a key names another method. An atom's number is its place in the cell, and a bonded neighbour is any atom within about 1.3 times the sum of the covalent radii, which at a saddle can be a mere contact. Energies count from the surface before the step, with any arriving gas far away. Where a molecule has no bound empty level, its LUMO is a state of its box. A d band's centre is taken from 10 eV below the Fermi level to 5 eV above. The dipole is the whole cell's, and is positive where its positive end is on top.", "in_order": [{"state": "the surface before the step", "is": "a minimum", "energy_eV": 0.0, "lengths_Å": {"Nb65–Cl70": 5.7, "Nb53–Cl70": 2.71, "Nb56–Cl70": 2.52}, "bonded_neighbours_Å": {"Nb53": "Cl70 2.71, 10 Nb at 2.78 to 3.32", "Nb56": "Cl70 2.52, 10 Nb at 2.73 to 3.43", "Nb65": "Cl69 2.51, Cl68 2.54, Cl67 2.56, Cl66 2.56, Nb50 2.61, Nb61 2.63, Nb49 3.02, Nb62 3.09", "Cl70": "Nb56 2.52, Nb57 2.56, Nb53 2.71"}, "bader_charges_e": {"Nb53": 0.15, "Nb56": 0.12, "Nb65": 0.75, "Cl70": -0.73}, "work_function_eV": 3.88, "d_band_centres_from_the_fermi_level_eV": {"Nb53": 0.63, "Nb56": 0.55, "Nb65": 0.2}, "dipole_e_Å": 0.57}, {"state": "the surface after the step", "is": "a minimum", "bonded_neighbours_Å": {"Nb53": "10 Nb at 2.77 to 3.30", "Nb56": "10 Nb at 2.77 to 3.29"}, "bader_charges_e": {"Nb53": -0.11, "Nb56": -0.11}, "work_function_eV": 4.67, "dipole_e_Å": 0.04}, {"state": "the leaving gas", "is": "a molecule of NbCl₅", "lengths_Å": {"Nb65–Cl70": 2.27}, "bonded_neighbours_Å": {"Nb65": "Cl66 2.27, Cl70 2.27, Cl69 2.27, Cl68 2.32, Cl67 2.32", "Cl70": "Nb65 2.27"}, "bader_charges_e": {"Nb65": 2.41, "Cl70": -0.47}, "homo_lumo_gap_eV": {"r²SCAN+rVV10": 3.18}}]}, "structures": {"about": "Positions in Å of the reacting groups and the atoms that hold them, with the vacuum along +z. The minima and saddles are r²SCAN+rVV10's. The slab is periodic in its plane, so two bonded atoms may be printed a cell apart.", "the surface before the step": "Nb49 3.86 5.36 13.00; Nb50 2.90 8.13 12.94; Nb51 1.91 10.82 12.92; Nb53 6.71 5.36 12.99; Nb54 5.77 8.09 12.91; Nb56 -3.83 2.61 12.94; Nb57 -1.92 5.46 12.98; Nb61 0.92 5.32 12.96; Nb62 -0.06 8.08 13.03; Nb64 1.91 2.61 12.93; Nb65 1.96 6.73 14.92; Cl66 1.40 9.23 14.95; Cl67 2.47 4.22 14.95; Cl68 4.48 7.05 14.96; Cl69 -0.53 6.41 15.03; Cl70 -3.11 4.13 14.82", "the surface after the step": "Nb49 3.80 5.38 12.90; Nb50 2.85 8.07 12.90; Nb51 5.70 0.00 12.90; Nb53 6.66 5.38 12.90; Nb54 5.70 8.07 12.90; Nb56 7.61 2.69 12.90; Nb57 9.51 5.38 12.90; Nb61 12.36 5.38 12.90; Nb62 11.41 8.07 12.90; Nb64 1.90 2.69 12.90"}, "notes_on_the_results": {"doubts": ["The program warned of the electronic state or energy of the lowest adsorbed product (density in vacuum)."]}, "run_times": ["search for an adatom's site with the learned potential PET-MAD and D3(BJ), 2 runs (70 atoms): 526 to 630 s each on 16 vCPUs (AMD EPYC).", "r²SCAN+rVV10 relaxation, with the learned potential PET-MAD choosing the steps, 8 runs (64 to 70 atoms): 137 to 370 s each on 16 vCPUs (AMD EPYC, AMD EPYC 9755).", "r²SCAN+rVV10 single point, with a search for lower electronic states, 8 runs (64 to 70 atoms): 836 to 1,426 s each on 16 vCPUs (AMD EPYC, AMD EPYC 9755, Intel Xeon).", "r²SCAN+rVV10 relaxations of a molecule in the DFT code, from several shapes and spins (6 atoms): 114 s on 8 vCPUs (AMD EPYC).", "search for the step's paths with the learned potential PET-MAD and D3(BJ), 2 runs (70 atoms): 748 to 1,455 s each on 16 vCPUs (AMD EPYC, Intel Xeon).", "starts for a second search with the learned potential PET-MAD and D3(BJ), 2 runs (70 atoms): 369 to 374 s each on 8 vCPUs (AMD EPYC).", "searches for saddles and their ends with a learned potential, and not DFT, 2 runs (70 atoms): 12 to 30 s each on one shared H100.", "single points on a second search's paths with the learned potential PET-MAD and D3(BJ) (70 atoms): 66 s on 4 vCPUs (AMD EPYC).", "r²SCAN+rVV10 search for saddles and their ends in the DFT code, with the learned potential PET-MAD choosing the steps (70 atoms): 3,127 s on 16 vCPUs (AMD EPYC).", "search for the lowest product with the learned potential PET-MAD and D3(BJ) (70 atoms): 109 s on 16 vCPUs (AMD EPYC).", "r²SCAN+rVV10 relaxation of a molecule in the DFT code, with the learned potential PET-MAD choosing the steps, 2 runs (6 atoms): 28 to 37 s each on 8 vCPUs (Intel Xeon).", "r²SCAN+rVV10 single point of a molecule in the DFT code, with a search for lower electronic states, 2 runs (6 atoms): 66 to 75 s each on 8 vCPUs (Intel Xeon).", "rev-vdW-DF2 single point of a molecule in the DFT code, with a search for lower electronic states (6 atoms): 39 s on 8 vCPUs (AMD EPYC).", "RPBE single point of a molecule in the DFT code, with a search for lower electronic states (6 atoms): 18 s on 8 vCPUs (AMD EPYC).", "rev-vdW-DF2 single point, with a search for lower electronic states, 3 runs (64 to 70 atoms): 374 to 452 s each on 16 vCPUs (AMD EPYC, Intel Xeon 6975P-C).", "RPBE single point, with a search for lower electronic states, 3 runs (64 to 70 atoms): 351 to 513 s each on 16 vCPUs (AMD EPYC, AMD EPYC 9755).", "r²SCAN+rVV10 force constants by finite differences in the DFT code, 2 runs (64 to 70 atoms): 691 to 2,652 s each on 16 vCPUs (AMD EPYC, AMD EPYC 9755).", "r²SCAN+rVV10 force constants by finite differences in the DFT code (6 atoms): 186 s on 8 vCPUs (Intel Xeon)."]}